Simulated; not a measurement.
{"material": "Y2B3C2", "space_group": "Cmmm (65)", "method": "Plane-wave PAW DFT in our DFT code, on a perfect, fully ordered crystal, which may really be disordered, or stable only at another pressure or temperature. The main method, r²SCAN, relaxed it at 0 K within its space group, and searched its primitive cell for a lower electronic or magnetic state. Its Fermi surface is in r²SCAN, PBEsol, LAK (the meta-GGA of Lebeda, Aschebrock and Kümmel), HSE06 and r²SCAN with spin–orbit coupling, all from that structure and any moments, with no further search. Spin–orbit coupling is left out unless it's named. The interpolated bands were cut into sheets at a row of energies, for a thermal mean at 295 K, and Chambers's formula was summed over the electrons' semiclassical orbits on them, without magnetic breakdown. Except in any section on phonons, the scattering isn't calculated. Every state is assumed to have either the same mean free path λ or the same relaxation time, whose size then cancels from the weak-field Hall coefficient.", "definitions": "The Hall tensor R is that of E = (R B) × J, and is negative for electrons. Its mean is a third of its trace. The Hall density is 1/|eR|, from that mean, and counts the carriers only for a single round pocket. ρλ is the resistivity times an equal path, and its mean is that of the mean conductivity. The Hall mobility is the size of the mean R over the mean resistivity, so in an anisotropic metal it mixes directions. It's left out where the anisotropy is extreme, or puts it above the mobility for every choice of axes. The ballistic conductance is per area of the named plane. x lies along a, y in the plane of a and b, and z at right angles to both.", "tests": "Our tests, as shares of a Hall tensor's largest component (or of 0.5e-10 m³/C, if that is more), for assumed scattering: in the main method, finer meshes and sheets moved about 4,000 metals' tensors at 0 K by a median 0.3%, about one in 100 by over 10%, and the worst by 56%. Our own sum over the triangles stands in for the orbits where the usual sheets failed, where ρλ differs over tenfold between directions, or where the tensors at 0 and 295 K lie very far apart. In PBEsol, VASP with BoltzTraP2 repeated 131 cells of up to 8 atoms within a median 2.5% for equal paths and 5% for equal times, though a tenth were over about 20% off, and the worst 73%. The finer settings moved the mean transverse magnetoresistance at 100 T nm by a median 0.3% of itself and up to 20%, where it's over 0.001%. HSE06's k-mesh is twice as coarse as the others', and neither it nor the phonons' meshes were tested.", "lab_check": "Our Hall coefficients missed their lab check, which was fixed beforehand for equal paths. In 15 nonmagnetic compounds at room temperature, two of them silicides and none an aluminide, the main method's differed from the measured ones by a median 59%, with one sign wrong, and 5 of 14 elements' signs were wrong too. For equal times the compounds' differed by 57%, with no sign wrong. With the phonons' own scattering they differed by 39%, with no sign wrong, in the 14 that gave a value. Most of the measurements are of films or were read off figures, and three doubtful ones were left out. Other studies of three of our worst misses, which we looked for only afterwards, differ from those used by up to tenfold and lie nearer to ours, so these figures may overstate our errors up to twofold.", "doubts": ["Some of these results are doubtful; see the notes after them."], "with_the_phonons'_scattering": "Its phonons weren't calculated, so its stability is unchecked too.", "Hall_coefficient_at_295_K_for_assumed_scattering_1e-10_m3_C": {"r²SCAN": {"equal_mean_free_paths": {"field along a": -0.47, "field along b": -1.49, "field along c": 2.52, "mean": 0.185}, "equal_relaxation_times": {"field along a": 0.618, "field along b": -0.732, "field along c": 4.63, "mean": 1.51}}, "PBEsol": {"equal_mean_free_paths": {"field along a": 0.485, "field along b": -1.1, "field along c": 2.41, "mean": 0.598}, "equal_relaxation_times": {"field along a": 1.02, "field along b": -0.814, "field along c": 4.0, "mean": 1.4}}, "LAK": {"equal_mean_free_paths": {"field along a": -1.04, "field along b": -1.67, "field along c": 2.55, "mean": -0.054}, "equal_relaxation_times": {"field along a": 0.371, "field along b": -0.708, "field along c": 4.93, "mean": 1.53}}, "HSE06": {"equal_mean_free_paths": {"field along a": -1.32, "field along b": -1.82, "field along c": 2.68, "mean": -0.152}, "equal_relaxation_times": {"field along a": 0.278, "field along b": -0.531, "field along c": 5.26, "mean": 1.67}}, "r²SCAN with spin–orbit coupling": {"equal_mean_free_paths": {"field along a": -0.467, "field along b": -1.49, "field along c": 2.52, "mean": 0.188}, "equal_relaxation_times": {"field along a": 0.617, "field along b": -0.744, "field along c": 4.63, "mean": 1.5}}}, "its_mean_for_equal_paths": {"sign": "The methods disagree on its sign.", "range_across_methods_1e-10_m3_C": 0.75, "as_percent_of_their_mean_size": 320.0, "equal_times_give_the_opposite_sign_in": ["LAK", "HSE06"]}, "from_that_mean": {"PBEsol": {"sign": "as of holes", "Hall_density_1e22_per_cm3": 10.4, "Hall_density_per_atom": 1.26, "Hall_mobility_for_each_nm_of_path_cm2_V_s": 0.457}}, "by_band_in_r²SCAN_for_equal_paths": {"about": "The bands near the Fermi level, upwards in energy, but for those with next to no part. Two that a screw axis sticks together on a face of the zone count as one.", "bands": [{"percent_of_the_conductivity": 24.1, "part_of_the_mean_Hall_coefficient_1e-10_m3_C": 2.08}, {"percent_of_the_conductivity": 72.4, "part_of_the_mean_Hall_coefficient_1e-10_m3_C": -1.24}, {"percent_of_the_conductivity": 3.4, "part_of_the_mean_Hall_coefficient_1e-10_m3_C": -0.652}]}, "magnetoresistance": {"about": "The rise of the resistivity in a field, in % and to no finer than 0.001, for equal paths. It depends only on the field times the path. A mean is over fields and currents along x, y and z. These values have no lab check.", "transverse_mean": {"r²SCAN": {"100 T nm": 0.92, "1000 T nm": 32.0}, "PBEsol": {"100 T nm": 0.88, "1000 T nm": 31.0}, "LAK": {"100 T nm": 0.95, "1000 T nm": 32.0}, "HSE06": {"100 T nm": 0.96, "1000 T nm": 33.0}, "r²SCAN with spin–orbit coupling": {"100 T nm": 0.91, "1000 T nm": 32.0}}, "longitudinal_mean": {"r²SCAN": {"100 T nm": 0.49, "1000 T nm": 11.0}, "PBEsol": {"100 T nm": 0.51, "1000 T nm": 13.0}, "LAK": {"100 T nm": 0.47, "1000 T nm": 10.0}, "HSE06": {"100 T nm": 0.46, "1000 T nm": 9.7}, "r²SCAN with spin–orbit coupling": {"100 T nm": 0.48, "1000 T nm": 11.0}}, "in_r²SCAN_at_100_T_nm": {"field along x": {"current along x": 0.59, "current along y": 0.81, "current along z": 0.95}, "field along y": {"current along x": 0.99, "current along y": 0.29, "current along z": 0.64}, "field along z": {"current along x": 1.4, "current along y": 0.71, "current along z": 0.6}}}, "Fermi_surface": {"r²SCAN": {"rho_lambda_1e-16_ohm_m2": {"along a": 15.5, "along b": 10.2, "along c": 17.5, "mean": 13.7}, "mean_speed_1e5_m_s": 6.26, "ballistic_conductance_1e15_S_m2": {"(001)": 0.462, "(100)": 0.504, "(010)": 0.646, "(110)": 0.515, "(101)": 0.493, "(011)": 0.478, "(111)": 0.499}}, "PBEsol": {"rho_lambda_1e-16_ohm_m2": {"along a": 14.7, "along b": 9.83, "along c": 16.8, "mean": 13.1}, "mean_speed_1e5_m_s": 5.98, "ballistic_conductance_1e15_S_m2": {"(001)": 0.475, "(100)": 0.532, "(010)": 0.671, "(110)": 0.541, "(101)": 0.518, "(011)": 0.496, "(111)": 0.523}}, "LAK": {"rho_lambda_1e-16_ohm_m2": {"along a": 16.1, "along b": 10.5, "along c": 17.7, "mean": 14.0}, "mean_speed_1e5_m_s": 6.3, "ballistic_conductance_1e15_S_m2": {"(001)": 0.458, "(100)": 0.488, "(010)": 0.631, "(110)": 0.5, "(101)": 0.479, "(011)": 0.472, "(111)": 0.485}}, "HSE06": {"rho_lambda_1e-16_ohm_m2": {"along a": 16.4, "along b": 10.6, "along c": 17.4, "mean": 14.1}, "mean_speed_1e5_m_s": 6.88, "ballistic_conductance_1e15_S_m2": {"(001)": 0.462, "(100)": 0.479, "(010)": 0.624, "(110)": 0.492, "(101)": 0.476, "(011)": 0.473, "(111)": 0.482}}, "r²SCAN with spin–orbit coupling": {"rho_lambda_1e-16_ohm_m2": {"along a": 15.5, "along b": 10.2, "along c": 17.5, "mean": 13.7}, "mean_speed_1e5_m_s": 6.26, "ballistic_conductance_1e15_S_m2": {"(001)": 0.461, "(100)": 0.504, "(010)": 0.646, "(110)": 0.515, "(101)": 0.493, "(011)": 0.478, "(111)": 0.498}}}, "at_0_K": {"Hall_coefficient_1e-10_m3_C": {"r²SCAN": {"equal_mean_free_paths": {"field along a": -0.501, "field along b": -1.45, "field along c": 2.47, "mean": 0.175}, "equal_relaxation_times": {"field along a": 0.556, "field along b": -0.786, "field along c": 4.58, "mean": 1.45}}}, "largest_change_of_a_component_with_finer_meshes_and_sheets_in_r²SCAN": {"equal_mean_free_paths": {"1e-10_m3_C": 0.002, "percent_of_the_largest_component": 0.1}, "equal_relaxation_times": {"1e-10_m3_C": 0.005, "percent_of_the_largest_component": 0.1}}}, "second_code": {"method": "VASP 6.6.1's PBEsol bands on the same structure, interpolated by BoltzTraP2 and summed at 295 K by our own code. That interpolation converges slowly where bands cross, so its values on a coarser mesh are given too.", "Hall_coefficient_1e-10_m3_C_from_10530_distinct_k_points": {"equal_mean_free_paths": {"field along a": 0.495, "field along b": -1.1, "field along c": 2.42, "mean": 0.603}, "equal_relaxation_times": {"field along a": 1.03, "field along b": -0.851, "field along c": 3.95, "mean": 1.38}}, "Hall_coefficient_1e-10_m3_C_from_4294_distinct_k_points": {"equal_mean_free_paths": {"field along a": 0.498, "field along b": -1.13, "field along c": 2.43, "mean": 0.598}, "equal_relaxation_times": {"field along a": 1.01, "field along b": -0.799, "field along c": 3.97, "mean": 1.4}}, "largest_difference_from_dft's_PBEsol_as_percent_of_its_largest_component": {"equal_mean_free_paths": 0.4, "equal_relaxation_times": 1.1}}, "copper_calculated_likewise": {"Hall_coefficient_at_295_K_1e-10_m3_C": {"with_the_phonons'_scattering": {"r²SCAN": -0.399, "PBEsol": -0.389, "RPBE": -0.477}, "equal_mean_free_paths": {"r²SCAN": -0.357, "PBEsol": -0.358, "LAK": -0.35, "HSE06": -0.375}, "equal_relaxation_times": {"r²SCAN": -0.452, "PBEsol": -0.453, "LAK": -0.444, "HSE06": -0.472}}, "transverse_magnetoresistance_at_100_T_nm_percent": {"r²SCAN": 0.027, "PBEsol": 0.027, "LAK": 0.027, "HSE06": 0.028}}, "structure_in_r²SCAN": {"conventional_cell": {"lengths_A": [3.3956, 13.6979, 3.6423], "angles_deg": [90.0, 90.0, 90.0]}, "primitive_vectors_A": [[1.6978, -6.8489, 0.0], [1.6978, 6.8489, 0.0], [0.0, 0.0, 3.6423]], "fractional_sites": [["Y", 0.8639, 0.1361, 0.0], ["Y", 0.1361, 0.8639, 0.0], ["B", 0.5, 0.5, 0.5], ["B", 0.717, 0.283, 0.5], ["B", 0.283, 0.717, 0.5], ["C", 0.6047, 0.3953, 0.5], ["C", 0.3953, 0.6047, 0.5]]}, "notes_on_the_results": {"doubts": ["For a field along at least one axis, the Hall coefficient's sign depends on the scattering.", "In r²SCAN its bands' parts of the mean Hall coefficient for equal paths nearly cancel, so unequal scattering could change even its sign."]}, "run_times": ["r²SCAN relaxation of the crystal, with a search for lower electronic states, in our DFT code (7 atoms): 172 s on 32 vCPUs (AMD EPYC).", "r²SCAN Fermi sheets at 295 K, with their orbits in a magnetic field, in our DFT code (7 atoms): 430 s on 16 vCPUs (Intel Xeon).", "r²SCAN Fermi sheets at 0 K, with their orbits in a magnetic field, in our DFT code, 2 runs (7 atoms): 42 to 97 s each on 16 vCPUs (AMD EPYC 9755, Intel Xeon).", "PBEsol Fermi sheets at 295 K, with their orbits in a magnetic field, in our DFT code (7 atoms): 113 s on 16 vCPUs (Intel Xeon).", "LAK Fermi sheets at 295 K, with their orbits in a magnetic field, in our DFT code (7 atoms): 131 s on 16 vCPUs (AMD EPYC).", "HSE06 Fermi sheets at 295 K, with their orbits in a magnetic field, in our DFT code (7 atoms): 161 s on 16 vCPUs (AMD EPYC).", "r²SCAN with spin–orbit coupling Fermi sheets at 295 K, with their orbits in a magnetic field, in our DFT code (7 atoms): 106 s on 16 vCPUs (AMD EPYC)."]}